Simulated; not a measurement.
{"formula": "WMo", "space_group": "C2/m", "property": "Bader charges", "method": {"name": "r²SCAN, with Bader's analysis of the density", "program": "our DFT code", "known_error": "In our tests on over 100 crystals, our DFT code's and VASP's mean charges of an element differed by 0.01 e in the median, and by about 0.3 e at most, in perchlorates, where our DFT code's match a calculation with all the electrons."}, "notes": ["A Bader charge is not an oxidation state: in a salt it's usually smaller, and in an alloy it also counts how the atoms share the space.", "Our own script averages the atoms' charges, and gives any maximum of the density on a bond between two like atoms of a non-metal or metalloid to those atoms.", "Electrons between the atoms, as in an electride, count as an atom's unless the density has a maximum there.", "The values leave out spin–orbit coupling."], "values": {"mean_charges_e": {"W": -0.08, "Mo": 0.08}, "mean_basin_volumes_Å3": {"W": 16.4, "Mo": 15.2}}, "structure": {"cell": {"a": 9.993, "b": 3.159, "c": 6.322, "beta": 108.42}, "sites": [["W", "2a", 0, 0, 0], ["W", "4i", 0.3327, 0, 0.1671], ["Mo", "2c", 0, 0, 0.5], ["Mo", "4i", 0.3339, 0, 0.6665]], "relaxed_in": "r²SCAN", "starting_structure": "a calculated one from the Alexandria database"}, "ground_state": {"method": "r²SCAN", "program": "our DFT code", "energy_above_hull_meV_per_atom": 12, "magnetic_order": "none"}, "notes_on_the_results": {"notes": ["The remaining notes are on the crystal's structure and ground state.", "The crystal lies 12 meV per atom above another structure of this formula, one from OQMD in space group Pm-3m."]}, "run_times": {"this_property": ["Our DFT code, r²SCAN single point with Bader charges (6 atoms, 972 k-points): 58 s on 4 vCPUs (AMD EPYC)."]}}